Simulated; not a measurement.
{"material": "MoSi₂ on AlN(10-10)", "family": "contacts to nitride semiconductors", "design": {"semiconductor": "AlN", "face": "(10-10)", "contact": "MoSi2"}, "name": "MoSi₂ on AlN(10-10)", "semiconductor": "AlN", "semiconductor_face": "(10-10)", "contact": "MoSi2", "contact_structure": "MoSi₂ type", "contact_space_group": "I4/mmm", "spin": "none, so any magnetic order is left out", "terminating_element": null, "segregated_element": null, "method": "Periodic cells of alternating semiconductor and contact, each with two interfaces and its own orientation of the contact, which takes the strain. The learned potential PET-MAD chose each cell's endings and arrangement. Our DFT code then relaxed all but the semiconductor's middle in r²SCAN (PAW, 480 eV). A barrier joins r²SCAN's Fermi level to the bulk's HSE06 band edges through the electrostatic potential in that middle, with spin–orbit coupling in the valence edge. It and the interface energy are means of the cell's two interfaces. The interface energy is against the bulk semiconductor and the strained contact, whose strain energy is the learned potential's, at the chemical potentials given, which are in the middle of any range that is left free, and against the pure element for any added atoms. That with no reservoir has each cell at the potentials that favour it least, of those that the two crystals allow. A relaxation has settled once its forces are under 0.12 eV/Å and the next step promises under 0.03 eV, or once they are under 0.35 eV/Å and two steps have gained under 0.03 eV.", "check_against_measurements": {"summary": "This method failed its comparison with measurements on such contacts. Against published electron barriers of 13 contacts on GaN and AlN, it was 1.16 eV off (root mean square), though studies of n-type and p-type layers differ by more than that among themselves. Within one study, the difference between two contacts was 1.00 eV off, which is worse than the 0.42 eV of predicting none. AlGaN₂, BN, most compounds and interface energies are unchecked. That comparison came before the search was made to favour stoichiometric faces, and a rerun of most of its cases was still worse than predicting none. The calculated gaps of GaN and AlN are 3.15 and 5.61 eV, against a measured 3.43 (Liu et al., MRS Proceedings) and 6.02 (Physical Review B 82, 075208, 2010). So these values are this method's, and aren't known to be a real contact's.", "properties": {}}, "notes": ["with one cell, the barrier is that of the arrangement found, and another search could give a different one", "every interface is clean and at 0 K; the search lets the outer 3 to 4 Å of each crystal mix, which for a reactive metal can take up most or all of the contact, as that may be only 11 Å thick", "the search is short and can miss the lowest arrangement, and the barriers have no image lowering or band bending", "the k-mesh is shifted to leave out the zone's centre, so states at a band's very edge aren't sampled; a negative barrier means that the Fermi level lies in the band, and its size is rough", "VASP supplied the band edges' small steps from the k-mesh to the true extrema, and the spin–orbit shift", "in choosing the cells, any more or less N than a stoichiometric face has was priced at whichever end of the semiconductor's range of chemical potentials favours it least"], "electron_barrier_eV": 2.19, "hole_barrier_eV": 3.42, "hse06_band_gap_eV": 5.61, "interface_energy_J_per_m2": 2.6, "interface_energy_with_no_reservoir_J_per_m2": 2.6, "values_are": "means over the cells", "cells_without_a_result": 0, "barrier_standard_error_eV": 0.27, "barrier_standard_error_is": "from the 0.27 eV by which such a contact's cells usually scatter", "chemical_potentials_against_the_elements_eV": {"Al": -1.63, "N": -1.63, "Mo": -0.71, "Si": -0.35}, "cells": [{"contact_face": "(001)", "contact_strains_percent": [3.5, -3.0], "area_angstrom2": 61.8, "formula": "Al72Mo24N72Si48", "electron_barrier_eV": 2.19, "hole_barrier_eV": 3.42, "interface_energy_J_per_m2": 2.6, "k_mesh": [4, 4, 1], "largest_force_eV_per_angstrom": 0.113, "relaxation_settled": true, "thickest_mixed_layer_angstrom": 0.0, "contact_atoms": 72, "contact_atoms_over_3.6_angstrom_from_the_semiconductors": 58, "structure_from_the_learned_potential": {"lattice_angstrom": [[6.212, 0.0, 0.0], [0.0, 9.947, 0.0], [0.001, 2.496, 40.623]], "species": ["Si", "Si", "Si", "Si", "Si", "Si", "Mo", "Mo", "Mo", "Mo", "Mo", "Mo", "Si", "Si", "Si", "Si", "Si", "Si", "N", "N", "Al", "Al", "N", "N", "Al", "Al", "Al", "Al", "N", "N", "Al", "Al", "N", "N", "N", "N", "Al", "Al", "N", "N", "Al", "Al", "N", "N", "Al", "Al", "N", "N", "Al", "Al", "Al", "N", "Al", "N", "Al", "N", "Al", "N", "Al", "N", "Al", "N", "Al", "N", "Al", "N", "Al", "N", "Al", "N", "Al", "N", "Al", "N", "Al", "N", "Al", "N", "Al", "N", "Al", "N", "Al", "N", "Al", "N", "Al", "N", "Al", "N", "Al", "N", "Al", "N", "Al", "N", "Al", "N", "Al", "N", "Al", "N", "Al", "N", "Al", "N", "Al", "N", "Al", "N", "Al", "N", "Al", "N", "Al", "N", "Al", "N", "Al", "N", "Al", "N", "Al", "N", "Al", "N", "Al", "N", "Al", "N", "Al", "Al", "N", "N", "Al", "Al", "N", "N", "Al", "Al", "N", "N", "Al", "Al", "N", "N", "N", "N", "Al", "Al", "N", "N", "Al", "Al", "Al", "Al", "N", "N", "Al", "Al", "N", "N", "Si", "Si", "Si", "Si", "Si", "Si", "Mo", "Mo", "Mo", "Mo", "Mo", "Mo", "Si", "Si", "Si", "Si", "Si", "Si", "Si", "Si", "Si", "Si", "Si", "Si", "Mo", "Mo", "Mo", "Mo", "Mo", "Mo", "Si", "Si", "Si", "Si", "Si", "Si", "Si", "Si", "Si", "Si", "Si", "Si", "Mo", "Mo", "Mo", "Mo", "Mo", "Mo", "Si", "Si", "Si", "Si", "Si", "Si"], "cartesian_positions_angstrom": [[3.099, 0.404, -15.857], [6.204, 0.404, -15.857], [6.206, 3.805, -15.683], [3.099, 3.805, -15.684], [3.098, 6.972, -15.644], [6.205, 6.972, -15.644], [1.546, 2.059, -14.622], [4.652, 2.059, -14.622], [1.545, 8.715, -14.577], [4.651, 8.714, -14.576], [4.65, 5.374, -14.267], [1.544, 5.375, -14.262], [3.099, 0.483, -13.363], [6.204, 0.483, -13.363], [6.205, 3.306, -13.091], [3.098, 3.306, -13.091], [6.208, 7.411, -12.995], [3.1, 7.411, -12.995], [-0.002, 3.171, -11.282], [3.104, 3.17, -11.282], [-0.0, 5.091, -11.27], [3.104, 5.091, -11.27], [3.105, 7.956, -11.226], [-0.001, 7.956, -11.226], [6.212, 9.9, -11.1], [3.106, 9.9, -11.1], [4.657, 2.51, -10.376], [1.551, 2.51, -10.376], [4.658, 5.57, -10.337], [1.552, 5.571, -10.336], [4.658, 7.436, -10.281], [1.552, 7.436, -10.28], [4.658, 0.595, -10.257], [1.552, 0.595, -10.257], [1.552, 3.073, -8.577], [4.658, 3.073, -8.577], [4.658, 4.964, -8.518], [1.552, 4.964, -8.518], [4.658, 8.06, -8.525], [1.552, 8.06, -8.525], [1.552, 9.963, -8.457], [4.658, 9.963, -8.457], [3.105, 5.564, -7.641], [6.21, 5.564, -7.641], [6.211, 2.499, -7.635], [3.105, 2.499, -7.635], [-0.001, 0.603, -7.602], [3.105, 0.604, -7.602], [-0.001, 7.461, -7.61], [3.105, 7.461, -7.61], [3.106, 0.013, -5.804], [3.106, 8.06, -5.838], [3.106, 4.985, -5.82], [3.106, 3.089, -5.851], [6.212, 0.013, -5.804], [6.212, 8.06, -5.838], [6.212, 4.985, -5.82], [6.212, 3.089, -5.851], [1.553, 7.475, -4.931], [1.553, 5.576, -4.931], [1.553, 2.501, -4.931], [1.553, 0.602, -4.931], [4.659, 7.475, -4.931], [4.659, 5.576, -4.931], [4.659, 2.501, -4.931], [4.659, 0.602, -4.931], [4.659, 0.014, -3.138], [4.659, 8.062, -3.138], [4.659, 4.988, -3.138], [4.659, 3.089, -3.138], [1.553, 0.014, -3.138], [1.553, 8.062, -3.138], [1.553, 4.988, -3.138], [1.553, 3.089, -3.138], [3.106, 7.475, -2.242], [3.106, 5.576, -2.242], [3.106, 2.501, -2.242], [3.106, 0.602, -2.242], [6.212, 7.475, -2.242], [6.212, 5.576, -2.242], [6.212, 2.501, -2.242], [6.212, 0.602, -2.242], [6.212, 0.014, -0.448], [6.212, 8.062, -0.448], [6.212, 4.988, -0.448], [6.212, 3.089, -0.448], [3.106, 0.014, -0.448], [3.106, 8.062, -0.448], [3.106, 4.988, -0.448], [3.106, 3.089, -0.448], [4.659, 7.475, 0.448], [4.659, 5.576, 0.448], [4.659, 2.501, 0.448], [4.659, 0.602, 0.448], [1.553, 7.475, 0.448], [1.553, 5.576, 0.448], [1.553, 2.501, 0.448], [1.553, 0.602, 0.448], [1.553, 0.014, 2.242], [1.553, 8.062, 2.242], [1.553, 4.988, 2.242], [1.553, 3.089, 2.242], [4.659, 0.014, 2.242], [4.659, 8.062, 2.242], [4.659, 4.988, 2.242], [4.659, 3.089, 2.242], [6.212, 7.475, 3.138], [6.212, 5.576, 3.138], [6.212, 2.501, 3.138], [6.212, 0.602, 3.138], [3.106, 7.475, 3.138], [3.106, 5.576, 3.138], [3.106, 2.501, 3.138], [3.106, 0.602, 3.138], [3.106, 0.014, 4.931], [3.106, 8.062, 4.931], [3.106, 4.988, 4.931], [3.106, 3.089, 4.931], [6.212, 0.014, 4.931], [6.212, 8.062, 4.931], [6.212, 4.988, 4.931], [6.212, 3.089, 4.931], [1.553, 7.475, 5.804], [1.553, 5.575, 5.838], [1.553, 2.499, 5.82], [1.553, 0.604, 5.85], [4.659, 7.474, 5.804], [4.658, 5.574, 5.838], [4.659, 2.499, 5.82], [4.658, 0.604, 5.85], [1.554, 4.976, 7.61], [4.66, 4.976, 7.61], [4.66, 8.066, 7.601], [1.554, 8.066, 7.601], [1.554, 9.961, 7.635], [4.66, 9.961, 7.635], [1.555, 3.079, 7.641], [4.66, 3.079, 7.641], [6.213, 7.479, 8.456], [3.107, 7.479, 8.456], [6.212, 5.576, 8.524], [3.107, 5.575, 8.525], [0.002, 2.48, 8.518], [3.108, 2.48, 8.52], [0.001, 0.59, 8.577], [3.107, 0.59, 8.578], [0.001, 8.059, 10.254], [3.107, 8.06, 10.254], [0.002, 4.953, 10.281], [3.108, 4.952, 10.283], [0.004, 3.088, 10.335], [3.11, 3.087, 10.34], [0.002, 9.975, 10.377], [3.108, 9.976, 10.378], [1.554, 7.418, 11.096], [4.66, 7.418, 11.096], [4.661, 5.474, 11.226], [1.554, 5.474, 11.226], [1.555, 2.609, 11.274], [4.666, 2.61, 11.274], [1.554, 0.687, 11.284], [4.661, 0.687, 11.284], [4.66, 4.932, 12.998], [1.549, 4.932, 12.998], [1.549, 0.825, 13.094], [4.658, 0.826, 13.094], [4.658, 7.944, 13.36], [1.554, 7.944, 13.36], [6.209, 2.894, 14.254], [3.103, 2.893, 14.274], [3.103, 6.233, 14.577], [6.209, 6.234, 14.578], [3.104, 9.523, 14.621], [6.21, 9.522, 14.622], [1.55, 4.492, 15.646], [4.657, 4.492, 15.646], [1.549, 1.323, 15.684], [4.657, 1.323, 15.684], [1.55, 7.871, 15.859], [4.655, 7.871, 15.859], [6.208, 9.561, 17.114], [6.208, 6.187, 17.088], [6.207, 2.912, 17.02], [3.102, 9.562, 17.114], [3.102, 6.186, 17.087], [3.101, 2.912, 17.015], [4.655, 1.268, 18.358], [4.655, 7.875, 18.42], [4.654, 4.544, 18.347], [1.548, 1.268, 18.358], [1.55, 7.875, 18.42], [1.548, 4.544, 18.347], [6.207, 9.542, 19.667], [6.207, 6.216, 19.658], [6.207, 2.906, 19.631], [3.101, 9.542, 19.667], [3.101, 6.217, 19.658], [3.102, 2.906, 19.63], [4.654, 1.244, 20.966], [4.654, 7.88, 20.994], [4.654, 4.569, 20.957], [1.548, 1.244, 20.966], [1.548, 7.88, 20.994], [1.548, 4.569, 20.957], [3.1, 2.903, 22.202], [3.1, 9.519, 22.276], [3.1, 6.243, 22.265], [6.206, 2.903, 22.202], [6.206, 9.519, 22.276], [6.206, 6.243, 22.265], [4.653, 1.215, 23.537], [4.652, 7.888, 23.607], [4.652, 4.589, 23.509], [1.547, 1.215, 23.537], [1.546, 7.888, 23.606], [1.546, 4.589, 23.509]]}, "structure_relaxed_in_r2scan": {"lattice_angstrom": [[6.212, 0.0, 0.0], [0.0, 9.947, 0.0], [-0.001, 2.47, 40.776]], "species": ["Si", "Si", "Si", "Si", "Si", "Si", "Mo", "Mo", "Mo", "Mo", "Mo", "Mo", "Si", "Si", "Si", "Si", "Si", "Si", "N", "N", "Al", "Al", "N", "N", "Al", "Al", "Al", "Al", "N", "N", "Al", "Al", "N", "N", "N", "N", "Al", "Al", "N", "N", "Al", "Al", "N", "N", "Al", "Al", "N", "N", "Al", "Al", "Al", "N", "Al", "N", "Al", "N", "Al", "N", "Al", "N", "Al", "N", "Al", "N", "Al", "N", "Al", "N", "Al", "N", "Al", "N", "Al", "N", "Al", "N", "Al", "N", "Al", "N", "Al", "N", "Al", "N", "Al", "N", "Al", "N", "Al", "N", "Al", "N", "Al", "N", "Al", "N", "Al", "N", "Al", "N", "Al", "N", "Al", "N", "Al", "N", "Al", "N", "Al", "N", "Al", "N", "Al", "N", "Al", "N", "Al", "N", "Al", "N", "Al", "N", "Al", "N", "Al", "N", "Al", "N", "Al", "N", "Al", "Al", "N", "N", "Al", "Al", "N", "N", "Al", "Al", "N", "N", "Al", "Al", "N", "N", "N", "N", "Al", "Al", "N", "N", "Al", "Al", "Al", "Al", "N", "N", "Al", "Al", "N", "N", "Si", "Si", "Si", "Si", "Si", "Si", "Mo", "Mo", "Mo", "Mo", "Mo", "Mo", "Si", "Si", "Si", "Si", "Si", "Si", "Si", "Si", "Si", "Si", "Si", "Si", "Mo", "Mo", "Mo", "Mo", "Mo", "Mo", "Si", "Si", "Si", "Si", "Si", "Si", "Si", "Si", "Si", "Si", "Si", "Si", "Mo", "Mo", "Mo", "Mo", "Mo", "Mo", "Si", "Si", "Si", "Si", "Si", "Si"], "cartesian_positions_angstrom": [[3.122, 0.45, -15.884], [6.195, 0.451, -15.884], [6.209, 3.835, -15.76], [3.108, 3.835, -15.761], [3.109, 7.05, -15.735], [6.208, 7.049, -15.734], [1.553, 2.118, -14.667], [4.659, 2.138, -14.615], [1.553, 8.738, -14.627], [4.659, 8.748, -14.583], [4.656, 5.434, -14.482], [1.551, 5.426, -13.891], [3.099, 0.54, -13.403], [6.218, 0.539, -13.403], [6.285, 3.32, -13.081], [3.033, 3.322, -13.082], [6.292, 7.446, -13.012], [3.026, 7.445, -13.013], [0.005, 3.179, -11.26], [3.101, 3.179, -11.26], [0.094, 5.109, -11.279], [3.013, 5.109, -11.278], [3.099, 8.003, -11.225], [0.006, 8.004, -11.225], [6.209, 9.938, -11.133], [3.109, 9.938, -11.133], [4.659, 2.518, -10.399], [1.553, 2.51, -10.38], [4.659, 5.585, -10.409], [1.553, 5.613, -10.227], [4.659, 7.453, -10.33], [1.553, 7.47, -10.284], [4.659, 0.609, -10.253], [1.553, 0.608, -10.256], [1.553, 3.08, -8.557], [4.659, 3.093, -8.577], [4.659, 4.986, -8.578], [1.553, 4.972, -8.493], [4.659, 8.06, -8.537], [1.553, 8.084, -8.509], [1.553, 9.981, -8.475], [4.659, 9.968, -8.484], [3.119, 5.572, -7.631], [6.198, 5.572, -7.631], [6.206, 2.507, -7.646], [3.112, 2.507, -7.646], [-0.005, 0.61, -7.598], [3.111, 0.609, -7.598], [-0.002, 7.471, -7.623], [3.108, 7.47, -7.623], [3.106, 0.016, -5.818], [3.107, 8.063, -5.831], [3.112, 4.987, -5.833], [3.107, 3.09, -5.841], [6.211, 0.016, -5.818], [6.211, 8.063, -5.831], [6.206, 4.987, -5.833], [6.211, 3.09, -5.842], [1.553, 7.475, -4.931], [1.553, 5.576, -4.931], [1.553, 2.501, -4.931], [1.553, 0.602, -4.931], [4.659, 7.475, -4.931], [4.659, 5.576, -4.931], [4.659, 2.501, -4.931], [4.659, 0.602, -4.931], [4.659, 0.014, -3.138], [4.659, 8.062, -3.138], [4.659, 4.988, -3.138], [4.659, 3.089, -3.138], [1.553, 0.014, -3.138], [1.553, 8.062, -3.138], [1.553, 4.988, -3.138], [1.553, 3.089, -3.138], [3.106, 7.475, -2.242], [3.106, 5.576, -2.242], [3.106, 2.501, -2.242], [3.106, 0.602, -2.242], [6.212, 7.475, -2.242], [6.212, 5.576, -2.242], [6.212, 2.501, -2.242], [6.212, 0.602, -2.242], [6.212, 0.014, -0.448], [6.212, 8.062, -0.448], [6.212, 4.988, -0.448], [6.212, 3.089, -0.448], [3.106, 0.014, -0.448], [3.106, 8.062, -0.448], [3.106, 4.988, -0.448], [3.106, 3.089, -0.448], [4.659, 7.475, 0.448], [4.659, 5.576, 0.448], [4.659, 2.501, 0.448], [4.659, 0.602, 0.448], [1.553, 7.475, 0.448], [1.553, 5.576, 0.448], [1.553, 2.501, 0.448], [1.553, 0.602, 0.448], [1.553, 0.014, 2.242], [1.553, 8.062, 2.242], [1.553, 4.988, 2.242], [1.553, 3.089, 2.242], [4.659, 0.014, 2.242], [4.659, 8.062, 2.242], [4.659, 4.988, 2.242], [4.659, 3.089, 2.242], [6.212, 7.475, 3.138], [6.212, 5.576, 3.138], [6.212, 2.501, 3.138], [6.212, 0.602, 3.138], [3.106, 7.475, 3.138], [3.106, 5.576, 3.138], [3.106, 2.501, 3.138], [3.106, 0.602, 3.138], [3.106, 0.014, 4.931], [3.106, 8.062, 4.931], [3.106, 4.988, 4.931], [3.106, 3.089, 4.931], [6.212, 0.014, 4.931], [6.212, 8.062, 4.931], [6.212, 4.988, 4.931], [6.212, 3.089, 4.931], [1.554, 7.476, 5.818], [1.554, 5.575, 5.831], [1.559, 2.5, 5.833], [1.554, 0.603, 5.841], [4.658, 7.476, 5.818], [4.658, 5.575, 5.831], [4.653, 2.5, 5.833], [4.658, 0.603, 5.841], [1.555, 4.982, 7.623], [4.656, 4.982, 7.623], [4.654, 8.068, 7.597], [1.558, 8.068, 7.597], [1.559, 9.966, 7.646], [4.653, 9.966, 7.646], [1.566, 3.084, 7.631], [4.645, 3.084, 7.631], [6.212, 7.492, 8.474], [3.106, 7.479, 8.483], [6.212, 5.595, 8.507], [3.106, 5.571, 8.537], [-0.0, 2.482, 8.493], [3.106, 2.496, 8.578], [-0.0, 0.591, 8.557], [3.106, 0.603, 8.578], [-0.0, 8.068, 10.252], [3.106, 8.069, 10.252], [-0.0, 4.98, 10.28], [3.106, 4.963, 10.33], [-0.0, 3.122, 10.226], [3.105, 3.095, 10.41], [-0.0, 9.969, 10.382], [3.106, 9.977, 10.401], [1.555, 7.451, 11.13], [4.657, 7.451, 11.13], [4.666, 5.516, 11.221], [1.545, 5.517, 11.221], [1.459, 2.62, 11.283], [4.751, 2.62, 11.282], [1.548, 0.688, 11.264], [4.663, 0.688, 11.264], [4.75, 4.961, 13.008], [1.462, 4.962, 13.007], [1.478, 0.83, 13.085], [4.734, 0.83, 13.086], [4.676, 7.981, 13.404], [1.536, 7.981, 13.404], [6.213, 2.931, 13.889], [3.108, 2.922, 14.484], [3.105, 6.245, 14.582], [6.212, 6.238, 14.634], [3.106, 9.581, 14.618], [6.212, 9.568, 14.667], [1.558, 4.546, 15.735], [4.653, 4.547, 15.736], [1.556, 1.331, 15.765], [4.656, 1.331, 15.766], [1.567, 7.895, 15.885], [4.644, 7.895, 15.885], [6.212, 9.576, 17.184], [6.211, 6.224, 17.162], [6.212, 2.934, 17.157], [3.106, 9.584, 17.165], [3.106, 6.219, 17.141], [3.106, 2.938, 17.087], [4.661, 1.292, 18.422], [4.654, 7.902, 18.461], [4.66, 4.572, 18.413], [1.551, 1.292, 18.426], [1.556, 7.903, 18.465], [1.551, 4.574, 18.418], [6.209, 9.568, 19.725], [6.209, 6.24, 19.718], [6.21, 2.931, 19.712], [3.108, 9.572, 19.724], [3.108, 6.236, 19.718], [3.108, 2.932, 19.707], [4.656, 1.263, 21.059], [4.656, 7.905, 21.071], [4.656, 4.598, 21.054], [1.555, 1.267, 21.06], [1.554, 7.905, 21.066], [1.555, 4.594, 21.053], [3.11, 2.928, 22.318], [3.104, 9.545, 22.366], [3.103, 6.266, 22.358], [6.208, 2.929, 22.314], [6.212, 9.547, 22.362], [6.213, 6.265, 22.354], [4.658, 1.244, 23.636], [4.657, 7.911, 23.692], [4.658, 4.61, 23.612], [1.552, 1.25, 23.617], [1.551, 7.907, 23.62], [1.552, 4.602, 23.594]]}}], "run_times": ["structure search with the learned potential PET-MAD, 3 runs (203 to 216 atoms): 911 to 2,404 s each on 16 vCPUs (AMD EPYC).", "r²SCAN relaxation in our DFT code (216 atoms): 467 s on 16 vCPUs (AMD EPYC).", "r²SCAN single point in our DFT code (216 atoms): 679 s on 16 vCPUs (AMD EPYC)."]}